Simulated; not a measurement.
{"molecule": "Hf(OMe)4(py)", "what": "The cross section and rate for the ionisation of tetramethoxo(pyridine)hafnium by electrons, with its polarisability, in the gas", "formula": "C9H17HfNO4", "ligands": {"OMe": "methoxo", "py": "pyridine"}, "about": "Each species is calculated as one molecule in vacuum, in its lowest form found. Molecules are chosen to fill series, and some have never been made.", "series": ["The ions of Hf(py)X4, in the gas", "The ions of Hf(OMe)4L (L neutral), in the gas"], "method": {"structure": "The lowest form found of the neutral, a singlet, from starts that the learned potential OrbMol-v2 proposed. It was relaxed in ωB97X-D3(BJ), in PySCF.", "cross_section": "The binary-encounter-Bethe (BEB) model of Kim and Rudd (Phys. Rev. A 50, 3954), a formula with no fitted constant, on the binding and kinetic energies of Hartree–Fock orbitals from PySCF 2.15.1. Those are in def2-TZVP. The level with the largest share (95%) of the orbital that ωB97X-D3(BJ)'s ion lacks is moved to ωB97M-V's vertical ionisation energy, as is any that lies above that, and the others keep Hartree–Fock's energies, which are often too deep. The rates depend strongly on those levels, so they're rougher than the peak. It's the total over all the ions that a collision gives, but leaves out excitation followed by autoionisation. Orbitals of like energies are listed together. Atoms beyond Ne have that basis uncontracted, and SBKJC core potentials, after Huo and Kim (Chem. Phys. Lett. 319, 576). Ionisation from those cores is left out.", "on_G₀W₀'s_levels": "The same sum, on ωB97X-D3(BJ)'s orbitals in that basis, with their binding energies from PySCF's G₀W₀ (density-fitted, by analytic continuation), and with no level moved. Each estimates a band of the photoelectron spectrum, without spin–orbit coupling, though beyond about 20 eV a real band often breaks up into satellites. Levels that DFT puts deeper than 40 eV only keep DFT's energies, and are marked so. A level's make-up is Löwdin's, in the free atoms' orbitals.", "dipole_and_polarisability": "ωB97M-V without its VV10 term, in PySCF, with all electrons in x2c-TZVPPall and diffuse functions. The polarisability is the electronic part alone, from the dipole in small static fields."}, "checks_against_measurements": ["On 1 measured peak cross section of a transition metal's compound, BEB on Hartree–Fock's levels is off by 0.30 Å² (2.0%), but that is too few to judge. BEB on G₀W₀'s levels is off by 9.7%.", "The rates, and the cross sections away from the peak, aren't checked.", "On 23 measured first photoelectron bands of transition metals' compounds (mostly closed shells), G₀W₀ is off by a mean of 0.25 eV (2.6%) and at most 0.7 eV, which passes the limit of 5% that was set beforehand. Their deeper levels aren't checked.", "On 16 measured polarisabilities (of hydrides, halides, three metallocenes and OsO4), ωB97M-V is off by a mean of 0.31 Å³ (3.6%), which passes the limit of 6% that was set beforehand, as do its trends. It had no case like this one, so this counts as unchecked."], "vertical_ionisation_energy_eV": {"ωB97M-V": 9.11, "PBE0-D3(BJ)": 8.48, "r²SCAN-D4": 8.0, "B2GP-PLYP-D3(BJ)": 8.93}, "Hartree–Fock_orbitals_[binding_eV,kinetic_eV,electrons]": [[9.9, 29.0, 2], [10.9, 52.8, 6, "moved to the ionisation energy"], [11.1, 43.7, 2], [11.4, 48.9, 4], [11.6, 48.2, 2], [11.9, 45.7, 4], [12.9, 47.1, 2], [14.6, 38.6, 2], [15.3, 32.7, 2], [15.6, 43.6, 6], [16.0, 35.3, 6], [16.1, 47.3, 2], [16.2, 41.2, 2], [16.4, 36.1, 6], [16.8, 39.3, 4], [16.9, 33.3, 2], [18.2, 34.8, 2], [18.6, 42.3, 2], [20.2, 27.6, 2], [23.9, 42.8, 12], [28.7, 43.9, 2], [30.2, 44.5, 2], [34.6, 70.5, 6], [35.1, 59.9, 4], [44.5, 43.3, 6], [80.8, 33.1, 2], [306.6, 436.0, 18], [424.5, 601.9, 2], [557.9, 794.4, 8]], "BEB_cross_section_Å²": {"10 eV": 0.32, "12 eV": 1.55, "15 eV": 4.44, "20 eV": 10.9, "30 eV": 21.3, "50 eV": 30.8, "70 eV": 33.5, "100 eV": 33.3, "200 eV": 27.3, "500 eV": 16.4, "1000 eV": 10.1}, "its_peak": {"eV": 82, "Å²": 33.8}, "BEB_rate_coefficient_for_Maxwellian_electrons_m³_per_s": {"kT = 2 eV": {"value": 8.4e-16, "with_the_methods'_highest_and_lowest_ionisation_energies": [8.4e-16, 1.3e-15]}, "kT = 3 eV": {"value": 6.4e-15, "with_the_methods'_highest_and_lowest_ionisation_energies": [6.4e-15, 8.5e-15]}, "kT = 5 eV": {"value": 4.1e-14, "with_the_methods'_highest_and_lowest_ionisation_energies": [4.1e-14, 4.8e-14]}, "kT = 10 eV": {"value": 2.2e-13, "with_the_methods'_highest_and_lowest_ionisation_energies": [2.2e-13, 2.3e-13]}}, "on_G₀W₀'s_levels": {"G₀W₀_levels_[binding_eV,kinetic_eV,electrons,make-up]": [[9.4, 57.9, 6, "76% O 2p"], [9.8, 55.2, 2, "71% O 2p"], [10.1, 31.6, 2, "94% C 2p"], [10.1, 51.6, 4, "63% O 2p"], [10.5, 48.7, 4, "54% O 2p"], [11.1, 35.1, 2, "62% C 2p, 26% N 2p"], [11.3, 48.0, 2, "44% N 2p, 28% C 2p"], [13.4, 39.4, 2, "60% C 2p, 29% H 1s"], [14.1, 44.0, 2, "41% C 2p, 32% O 2p"], [14.2, 46.0, 2, "41% O 2p, 34% C 2p"], [14.4, 36.3, 6, "49% C 2p, 23% O 2p"], [14.7, 47.7, 2, "41% O 2p, 33% C 2p"], [14.8, 34.9, 8, "46% C 2p, 22% O 2p"], [14.8, 42.1, 4, "38% O 2p, 36% C 2p"], [15.0, 33.0, 2, "47% C 2p, 24% O 2p"], [15.2, 35.6, 4, "54% C 2p"], [16.6, 35.7, 2, "41% C 2p, 38% H 1s"], [16.6, 42.6, 2, "76% C 2p"], [18.2, 27.7, 2, "54% C 2p, 25% H 1s"], [21.1, 43.0, 2, "33% C 2p, 29% C 2s"], [21.2, 44.6, 10, "34% C 2s, 28% H 1s"], [24.6, 44.9, 2, "59% C 2s"], [25.7, 45.6, 2, "54% C 2s, 26% C 2p"], [29.3, 70.4, 8, "62% O 2s"], [29.6, 50.4, 2, "35% N 2s, 33% C 2s"], [40.2, 43.0, 6, "94% Hf 5p", "DFT's"], [72.3, 33.6, 2, "97% Hf 5s", "DFT's"], [280.5, 435.5, 18, "99% C 1s", "DFT's"], [393.2, 601.3, 2, "100% N 1s", "DFT's"], [521.6, 793.8, 8, "100% O 1s", "DFT's"]], "BEB_cross_section_Å²": {"10 eV": 0.191, "12 eV": 2.08, "15 eV": 5.58, "20 eV": 13.7, "30 eV": 25.6, "50 eV": 35.8, "70 eV": 38.4, "100 eV": 37.8, "200 eV": 30.6, "500 eV": 18.3, "1000 eV": 11.2}, "its_peak": {"eV": 78, "Å²": 38.5}, "BEB_rate_coefficient_for_Maxwellian_electrons_m³_per_s": {"kT = 2 eV": 1e-15, "kT = 3 eV": 8e-15, "kT = 5 eV": 5.1e-14, "kT = 10 eV": 2.6e-13}, "agreement": "Its first level, at 9.39 eV, is 3% above ωB97M-V's vertical ionisation energy. Its peak is 14% above that on Hartree–Fock's levels, and its rate at kT = 3 eV is 25% above theirs."}, "in_ωB97M-V": {"dipole_moment_D": 4.12, "mean_polarisability_Å³": 25.9}, "atoms_in_ωB97X-D3(BJ)_Å": "Hf 0.000 0.000 0.000; C -0.401 -1.988 -2.419; O -0.599 -1.532 -1.110; H 0.241 -1.300 -3.001; H -1.366 -2.082 -2.952; H 0.080 -2.984 -2.420; C -2.494 1.727 1.228; O -1.385 1.289 0.514; H -2.842 0.962 1.950; H -3.338 1.956 0.551; H -2.262 2.645 1.798; C 1.499 1.854 -2.305; O 0.974 0.969 -1.371; H 1.469 1.421 -3.323; H 2.553 2.097 -2.074; H 0.928 2.801 -2.322; C 2.865 0.026 1.326; O 1.493 -0.248 1.286; H 3.112 0.672 2.190; H 3.449 -0.908 1.429; H 3.209 0.541 0.409; C -0.806 -1.189 2.988; C -1.545 -1.777 4.012; C -2.672 -2.527 3.678; C -3.015 -2.663 2.333; C -2.219 -2.041 1.375; N -1.143 -1.317 1.700; H 0.095 -0.601 3.179; H -1.234 -1.648 5.051; H -3.274 -3.003 4.457; H -3.886 -3.246 2.024; H -2.422 -2.120 0.304", "run_times": ["ωB97X-D3(BJ) relaxations of a neutral species, with its vibrations, and its single points in four functionals and with spin–orbit coupling, and its ions at that structure, its Hartree–Fock orbitals and its dipole in small fields, in PySCF (32 atoms): 4,897 s on 32 vCPUs (AMD EPYC).", "ωB97X-D3(BJ) single points of a neutral and its cation, with the neutral's Hartree–Fock orbitals and G0W0 levels, in PySCF (32 atoms): 911 s on 32 vCPUs (AMD EPYC)."]}